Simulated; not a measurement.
{"formula": "CsNaAg2I4", "space_group": "I222", "property": "relaxed structure and formation energy", "method": {"name": "r²SCAN+rVV10", "program": "our DFT code"}, "notes": ["A learned potential took the relaxation's first steps, and DFT finished it. No distortion of lower symmetry was looked for, except any that an order of spins or orbitals brings, so the crystal may be unstable against one.", "The values with spin–orbit coupling rest on a further run, with no atom moved. All the others leave it out. In our tests on six compounds, our DFT code and VASP differed by 0.01 eV per atom on average in the coupling's effect on the formation energy.", "The hull is built from a list of measured and predicted phases of these elements, in the same method. Most of those were relaxed by a learned potential and then loosely by DFT, which in a few left the potential's cell as it was.", "In our tests the cohesive energies of 22 transition metals missed by 0.4 eV per atom on average, and a compound carries its elements' errors in proportion.", "The formation energy is relative to bcc Cs, bcc Na, fcc Ag and solid I₂.", "Our list of phases has no other structure of this formula, so none was compared.", "r²SCAN+rVV10 puts Cu's and Ag's filled d levels too high, so such a compound's gap is typically 1 to 2 eV too narrow, and can close."], "values": {"formation_energy_eV_per_atom": -0.891, "energy_above_hull_meV_per_atom": 68, "cohesive_energy_eV_per_atom": 2.65, "band_gap_eV": 2.46, "gap_is_direct": false, "least_direct_gap_eV": 3.24, "density_g_per_cm3": 4.57, "volume_Å3_per_atom": 39.95, "magnetic_order": "none", "formation_energy_with_spin_orbit_eV_per_atom": -0.878, "band_gap_with_spin_orbit_eV": 2.41, "least_direct_gap_with_spin_orbit_eV": 3.12, "dimensions_of_bonding": 3, "is_polar": false, "nearest_neighbours_Å": {"Ag–I": 2.67, "Na–I": 3.05, "Cs–I": 3.79}, "neighbours": {"Cs": "8 I (4 at 3.79 and 4 at 3.87 Å)", "Na": "4 I at 3.05 Å [NaI₄ tetrahedron, angles 102 to 113°]", "Ag": "4 I (2 at 2.67 and 2 at 3.62 Å) and 1 Ag at 2.91 Å [AgI₄, all to one side, with angles of 84, 92, 132 and 170°; 2 more I at 4.10 Å]", "I": "2 Ag at 2.67 and 3.62 Å, 1 Na at 3.05 Å and 2 Cs at 3.79 and 3.87 Å"}, "lowest_mixture_of_other_formulas": [{"formula": "CsAg2I3", "space_group": "Pnma", "share_of_atoms": 0.75, "formation_energy_eV_per_atom": -0.788, "structure_is_from": "the Materials Project"}, {"formula": "NaI", "space_group": "Fm-3m", "share_of_atoms": 0.25, "formation_energy_eV_per_atom": -1.472, "structure_is_from": "the Materials Project"}], "energy_above_that_mixture_meV_per_atom": 68}, "structure": {"cell": {"a": 7.938, "b": 8.772, "c": 9.18}, "sites": [["Cs", "2a", 0, 0, 0], ["Na", "2c", 0, 0, 0.5], ["Ag", "4j", 0, 0.5, 0.1582], ["I", "8k", 0.2407, 0.1919, 0.3175]], "relaxed_in": "r²SCAN+rVV10", "before_relaxation": {"source": "a calculated one from the Alexandria database", "space_group": "I222", "cell": {"a": 8.014, "b": 9.177, "c": 9.766}, "sites": [["Cs", "2a", 0, 0, 0], ["Na", "2c", 0, 0, 0.5], ["Ag", "4j", 0, 0.5, 0.1541], ["I", "8k", 0.2425, 0.183, 0.322]]}}, "notes_on_the_results": {"notes": ["Through its 4 I, Na shares corners with 8 Ag. Through its 4 I, Ag shares corners with 4 Na and 4 Ag (Ag–I–Ag 156°). That count leaves out Cs.", "No moments survive from a start with parallel spins.", "The band gap is indirect, from the zone-boundary point k = (0, 0, 1) to Γ. The least direct gap lies at a point near k = (0, 0, 0.56). Here k is in the reciprocal axes of the conventional cell."], "on_the_method": {"known_error": "On compounds with a large volume per atom in our tests, it missed measured formation enthalpies by 0.06 eV per atom and volumes by 1.7% on average. Its competing phases and elements may have used any of our builds. Put on one zero, their energies agreed within 0.13 meV per atom in nine of ten, but about one magnetic run in fifty ended in another state."}}, "run_times": {"relaxation_and_ground_state": ["The learned potential PET-MAD, first guess at the structure, which DFT may not use (8 atoms): 11 s on 4 vCPUs (AMD EPYC).", "Our DFT code, r²SCAN+rVV10 single point, 2 runs (8 atoms, 3×3×3 k-mesh): 14 s and 18 s (spin-polarised) on 4 vCPUs (Intel Xeon).", "Our DFT code, r²SCAN+rVV10 relaxation (8 atoms, 3×3×3 k-mesh, 7 steps): 34 s on 4 vCPUs (Intel Xeon).", "Our DFT code, r²SCAN+rVV10 relaxation (8 atoms, 5×5×5 k-mesh, 2 steps): 7 s on 16 vCPUs (AMD EPYC).", "Our DFT code, r²SCAN+rVV10 single point with band energies, 2 runs (8 atoms, 3×3×3 k-mesh): 17 s (bands at 15 k-points) and 30 s (bands at 55 k-points) on 4 vCPUs (Intel Xeon).", "Our DFT code, r²SCAN+rVV10+SOC single point with band energies (8 atoms, 3×3×3 k-mesh, bands at 12 k-points): 22 s on 16 vCPUs (Intel Xeon).", "Together these used 16 vCPU-minutes."]}}